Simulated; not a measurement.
{"formula": "Ba3Ga2Se6", "space_group": "C2/c", "property": "lattice thermal conductivity", "of": {"temperature_K": 300}, "method": {"name": "the phonons' Boltzmann equation by relaxation times, with three-phonon and isotope scattering, and wave-like tunnelling between branches, on forces from r²SCAN+rVV10", "program": "The DFT code and phono3py 4.13, with our own scripts for the force constants", "known_error": "In our tests near 300 K, some in PBEsol, crystals that were too anharmonic for this method or had imaginary modes came out at 0.3 to 4 times the measured value."}, "notes": ["The crystal is taken as perfectly ordered, and any mixing of its elements on one kind of site, as in a solid solution, would usually lower the conductivity, and greatly if their masses differ widely.", "An element's sites are numbered in the order in which the structure lists them.", "Wavevectors q are in the reciprocal axes of the conventional cell.", "The remaining notes are on the crystal's structure and ground state.", "The gap in r²SCAN+rVV10 is typically 20 to 30% too narrow, by our tests."], "caution": "Some of these results are doubtful; see the notes after them.", "values": {"conductivity_W_per_m_K": null}, "structure": {"cell": {"a": 9.421, "b": 14.909, "c": 9.4, "beta": 91.62}, "sites": [["Ba", "4e", 0, 0.0368, 0.25], ["Ba", "8f", 0.0918, 0.3594, 0.0126], ["Ga", "8f", 0.1829, 0.1608, 0.5669], ["Se", "8f", 0.0659, 0.1397, 0.9557], ["Se", "8f", 0.178, 0.4559, 0.3309], ["Se", "8f", 0.2242, 0.3075, 0.6732]], "relaxed_in": "r²SCAN+rVV10", "starting_structure": "a guess, made by putting other elements into another crystal's structure, and relaxing or resizing it with learned potentials"}, "ground_state": {"method": "r²SCAN+rVV10", "program": "dft", "energy_above_hull_meV_per_atom": 10, "magnetic_order": "none"}, "notes_on_the_results": {"notes": ["The conductivity isn't settled, since the fitted force constants give imaginary phonons, among them one of 4i cm⁻¹ at q = (0, 5/6, 0) (in the Brillouin zone of C2/c), with 58% of its kinetic energy on Ba (56% on Ba2) and 37% on Se (20% on Se2 and 14% on Se3), which may be the fit's error or a real instability.", "With the imaginary modes simply left out, phono3py gives 0.64 W/(m K) at 300 K, as a mean over directions, with principal values from 0.51 to 0.75. That is by relaxation times and tunnelling, and without four-phonon scattering. It may be far off, and counts as no value. In our test in DFT, five real crystals with modes of up to 110i cm⁻¹ came out at 0.3 to 1.9 times their measured conductivities.", "Its harmonic spectrum, by frozen waves, leaves it unsettled whether any mode is imaginary. The lowest came out at 5i cm⁻¹ at q = (0, 4/5, 0)."]}, "run_times": {"this_property": ["Drawing of randomly displaced supercells: 2 s on 4 vCPUs (AMD EPYC).", "r²SCAN+rVV10 single point, 74 runs: from 12 s (88 atoms, 2 k-points) to 1.8 min (110 atoms, 2×2×2 k-mesh) on 16 vCPUs, summing to 50 min.", "r²SCAN DFPT permittivity and Born charges with their ground state (22 atoms, 3×3×3 k-mesh, further k-points of its own for the field's response): 64 s on 16 vCPUs (Intel Xeon).", "phono3py, harmonic phonons, after a fit of force constants to given forces (22 atoms, 294 q-points): 2.2 min on 16 vCPUs (AMD EPYC).", "phono3py, phonon Boltzmann transport by relaxation times with three-phonon scattering, after a fit of force constants to given forces (22 atoms, 294 q-points): 5.1 min on 16 vCPUs (AMD EPYC).", "Together these used 16 vCPU-hours."]}}